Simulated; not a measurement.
{"property": "adsorption energy beyond DFT", "adsorbate": "SiH3(NMe2)", "adsorbate_name": "(dimethylamino)silane", "adsorbate_formula": "C2H9NSi", "surface": "bare monoclinic HfO₂(-111)", "series": ["Adsorption of the dimethylaminosilanes on bare monoclinic HfO₂(-111), changing the number of amino groups", "Adsorption of the monoaminosilanes on bare monoclinic HfO₂(-111), changing the amino group", "Adsorption of SiH3(NMe2) on bare oxides, changing the oxide", "Adsorption of SiH3(NMe2) on bare HfO₂, changing its form and face", "Adsorption of SiH3(NMe2) on monoclinic HfO₂(-111), changing how the surface is ended"], "definition": "The energy of the slab with one adsorbate, less those of the relaxed clean slab and the free adsorbate, so that a negative one means binding. It has no zero-point, thermal or spin–orbit term.", "slab": "The slab was cut from the bulk crystal, with 3 trilayers, of which the lowest is held. Its back is bare and relaxed. Its cell has 72 O and 36 Hf, and one adsorbate on one side, which is 0.76 per nm².", "structures": "A value beyond DFT is from single points on r²SCAN+rVV10's lattice and structures, and not at its own minimum. The structure with the adsorbate is the lowest found in which it stays whole, from poses that learned potentials proposed. Its N is bonded to 1 Hf of the surface; 2 of its H are each bonded to 1 Hf of the surface; its Si is bonded to 2 O of the surface.", "methods": {"RPA": "Exact exchange and the RPA's correlation on PBEsol's orbitals, with PAW, cutoffs of 570 eV for the orbitals and 200 eV for the response, and the DFT code's own corrections for that cutoff and for the mesh. It takes the whole slab, without spin, in a cell 22 Å high, with the Γ point, and the free adsorbate in a box. rSE adds renormalised single excitations.", "the functionals": "Plane-wave PAW DFT, with a dipole correction and Gaussian smearing of 0.01 eV, extrapolated to none. r²SCAN+rVV10 relaxed the slabs at a cutoff of 570 eV with the Γ point. rev-vdW-DF2, RPBE-D3, HSE06-D3 and ωB97M-V are self-consistent single points on those structures, at 510 eV (570 for ωB97M-V). D3 is the dftd3 library's, with zero damping for RPBE and Becke–Johnson damping for HSE06. The free adsorbate is in a box, at Γ, relaxed from a conformer that the learned potential OrbMol chose. The DFT code's cutoffs are the middle of a smooth edge, and its single points have its search for lower electronic states. The slab's runs have no spin, and that with the adsorbate was tested for a magnetic state."}, "known_errors": {"beyond DFT": "This sort of face and adsorbate is unchecked against measurements. Against 13 measured energies of small molecules on bare TiO₂, RPA+rSE erred by 0.23 eV (29%) on average, nearly all by binding too strongly, which missed our marks; RPA erred by 0.06 eV (8%) on average, which met our marks; r²SCAN+rVV10 erred by 0.14 eV (18%) in the same cases. rSE can overshoot in bonds to a metal with an empty d shell. In 76 adsorptions on covalent faces, mostly weak ones (with a median of 0.4 eV), correcting a cluster to CCSD(T) moved RPA+rSE by 0.03 eV (6%) on average, and the RPA alone lay 0.09 eV (17%) from the result. In tests of convergence alone, a finer mesh or a higher response cutoff moved the RPA by 0.01 eV (1%) on average.", "the functionals": "Against 25 measured energies of small molecules on bare MgO, TiO₂ and ZnO, r²SCAN+rVV10 passed our check. It missed them by 0.12 eV on average (20% of their mean), always binding too strongly, and changes between like cases by 0.08 eV (23%). The other methods' errors in the energies were 9% in rev-vdW-DF2, 17% in RPBE-D3, 24% in HSE06-D3 and 19% in ωB97M-V. None of those adsorbates had Si, so this case counts as unchecked. In 76 adsorptions of molecules on silicon and, less often, its oxide and nitride, mostly weak ones, the mean differences from our values corrected to CCSD(T) were 8% (0.05 eV) for r²SCAN+rVV10, 10% for rev-vdW-DF2, 12% for ωB97M-V, 15% for RPBE-D3 and 17% for HSE06-D3. In 70 random cases, two searches that were at least as thorough as this one differed by over 0.05 eV in five (by up to 1.2 eV, or about 50%), and in a sixth only one of them found a minimum with the molecule whole. So a lower structure is missed in a few per cent or more. In 25 cases, 1.3 to 2 times the area moved the energy by 0.02 eV on average (1%), and 0.19 at most. In 27 cases on nine crystalline faces, a slab half as thick again moved it by 0.01 eV on average (1%) and 0.08 at most, but on rutile TiO₂(110) the thickness moved it by up to 0.3 eV (12%)."}, "adsorption_energy_eV": {"RPA+rSE": -1.84, "RPA": -1.57, "r²SCAN+rVV10": -1.87, "rev-vdW-DF2": -1.45, "RPBE-D3": -1.27, "HSE06-D3": -2.05, "ωB97M-V": -1.9}, "agreement": "All the methods agree on the sign.", "parts_of_RPA+rSE_eV": {"without_correlation": 0.54, "RPA_correlation": -2.11, "single_excitations": -0.27}, "structure": {"about": "In Å, from the slab's nearest atom, with z along the outward normal.", "cell_ang": [[11.87, 0.0, 0.0], [-4.945, 11.033, 0.0], [0.0, 0.0, 30.0]], "adsorbate": ["Si -0.23 1.62 0.77", "H -1.74 1.11 0.89", "H 0.10 1.27 2.18", "H 1.23 2.20 0.50", "C 0.06 4.27 1.77", "N -0.95 3.40 1.13", "C -2.08 3.34 2.09", "H 0.35 3.85 2.75", "H -0.33 5.28 1.92", "H 0.96 4.36 1.16", "H -1.76 2.87 3.03", "H -2.42 4.35 2.32", "H -2.90 2.77 1.67"], "nearest_atoms_of_the_slab": ["O 0.00 0.00 0.00", "O -0.53 2.13 -1.06", "Hf -1.95 0.53 -1.00", "Hf 1.49 2.77 -1.43", "O -2.96 2.42 -0.63", "Hf -1.71 4.02 -1.03", "O 0.32 4.53 -1.24", "O 3.43 2.37 -0.67", "O 0.43 7.03 -0.03", "O 1.88 0.79 -1.98", "O -2.98 -1.29 -0.55", "O -2.31 6.11 -0.51", "Hf 1.50 6.22 -1.47", "O 3.37 6.14 -0.48", "O -5.83 3.41 -0.04", "Hf 3.91 0.33 -1.20", "O -3.65 0.60 -2.22", "Hf 0.88 -1.11 -1.47", "Hf -4.80 2.58 -1.50", "O 2.67 4.35 -2.17", "O -0.86 -0.34 -2.47", "O 2.72 -1.21 -0.48"]}, "run_times": ["the RPA on PBEsol's orbitals, in the DFT code, 2 runs (108 to 121 atoms): 72 to 78 s each on one H200.", "the RPA on PBEsol's orbitals, for the free adsorbate, in the DFT code (13 atoms): 30 s on one H200."]}